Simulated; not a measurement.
{"formula": "Ga4GeS4", "space_group": "Pa-3", "property": "relaxed structure and formation energy", "method": {"name": "r²SCAN", "program": "dft", "known_error": "On compounds other than oxides and halides in our tests, it missed measured formation enthalpies by 0.06 eV per atom and volumes by 1.6% on average. Its competing phases and elements may have used any of our builds. Put on one zero, their energies agreed within 0.13 meV per atom in nine of ten, but about one magnetic run in fifty ended in another state."}, "notes": ["A learned potential took the relaxation's first steps, and DFT finished it. No distortion of lower symmetry was looked for, except any that an order of spins or orbitals brings, so the crystal may be unstable against one.", "The hull is built from a list of measured and predicted phases of these elements, in the same method. Most of those were relaxed by a learned potential and then loosely by DFT, which in a few left the potential's cell as it was.", "A label such as Ga1 counts that element's sites, in the structure's order.", "Our list of phases has no other structure of this formula, so none was compared.", "The relaxed crystal is itself among the listed phases, one from the Materials Project.", "The gap in r²SCAN is typically 20 to 30% too narrow, by our tests."], "values": {"formation_energy_eV_per_atom": -0.683, "energy_above_hull_meV_per_atom": 8, "cohesive_energy_eV_per_atom": 3.69, "band_gap_eV": 2.39, "gap_is_direct": true, "least_direct_gap_eV": 2.39, "density_g_per_cm3": 4.17, "volume_Å3_per_atom": 21.25, "magnetic_order": "none", "dimensions_of_bonding": 3, "is_polar": false, "nearest_neighbours_Å": {"Ga–S": 2.31, "Ga–Ge": 2.44}, "neighbours": {"Ga1": "3 S at 2.36 Å and 1 Ge at 2.44 Å [GaS₃Ge tetrahedron, angles 101 to 117°]", "Ga2": "3 S (1 at 2.31, 1 at 2.32 and 1 at 2.34 Å) and 1 Ge at 2.48 Å [GaS₃Ge, with angles of 94 to 124°]", "Ge": "4 Ga (1 at 2.44 and 3 at 2.48 Å) [tetrahedron, angles 106 to 113°]", "S1": "3 Ga at 2.31 Å", "S2": "3 Ga (1 at 2.32, 1 at 2.34 and 1 at 2.36 Å)"}, "shortest_distances_of_other_pairs_Å": {"Ga–Ga": 3.53, "Ge–Ge": 3.98}, "lowest_mixture_of_other_formulas": [{"formula": "GaS", "space_group": "P6_3/mmc", "share_of_atoms": 0.889, "formation_energy_eV_per_atom": -0.777, "structure_is_from": "the Materials Project"}, {"formula": "Ge", "share_of_atoms": 0.111}], "energy_above_that_mixture_meV_per_atom": 8}, "structure": {"cell": {"a": 11.522}, "sites": [["Ga", "8c", 0.2218, 0.2218, 0.2218], ["Ga", "24d", 0.0387, 0.5661, 0.723], ["Ge", "8c", 0.0997, 0.0997, 0.0997], ["S", "8c", 0.4182, 0.4182, 0.4182], ["S", "24d", 0.084, 0.7475, 0.1618]], "relaxed_in": "r²SCAN", "before_relaxation": {"source": "a calculated one from the Materials Project", "space_group": "Pa-3", "cell": {"a": 11.637}, "sites": [["Ga", "8c", 0.2227, 0.2227, 0.2227], ["Ga", "24d", 0.0376, 0.5663, 0.7236], ["Ge", "8c", 0.0999, 0.0999, 0.0999], ["S", "8c", 0.4191, 0.4191, 0.4191], ["S", "24d", 0.0826, 0.7472, 0.1632]]}}, "notes_on_the_results": {"notes": ["Through its 3 S, each Ga shares corners with 6 Ga (Ga–S–Ga 98 to 113°). That count leaves out Ge.", "The formation energy is relative to α-Ga, diamond Ge and orthorhombic S₈.", "No moments survive from a start with parallel spins.", "The band gap is direct, at Γ."]}, "run_times": {"relaxation_and_ground_state": ["The learned potential PET-MAD, first guess at the structure, which DFT may not use (72 atoms): 15 s on 4 vCPUs (AMD EPYC).", "r²SCAN single point, 2 runs (72 atoms): 72 s (32 k-points) and 2.5 min (2×2×2 k-mesh, spin-polarised) on 4 vCPUs (Intel Xeon).", "r²SCAN relaxation (72 atoms, 2×2×2 k-mesh, 5 steps): 4 s on one H100 GPU.", "r²SCAN single point with band energies (72 atoms, 2×2×2 k-mesh, bands at 18 k-points): 4 s on one H100 GPU.", "r²SCAN single point with band energies (72 atoms, 2×2×2 k-mesh, bands at 2 k-points): 60 s on 4 vCPUs (Intel Xeon Platinum 8488C).", "Together these used 20 vCPU-minutes and 8 s of an H100."]}}